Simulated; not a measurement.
{"formula": "MgGa2S4", "space_group": "C2/c", "property": "spin–orbit splittings at the band edges", "method": {"name": "r²SCAN with spin–orbit coupling", "program": "our DFT code", "known_error": "In our tests on 11 semiconductors with no atom heavier than tellurium, r²SCAN's split-off energies were typically 5% under the measured ones (in Carrier and Wei, arXiv:cond-mat/0403409), while its gaps are usually too narrow, and its spin splittings have had only one test against measurement (Sakano et al., arXiv:1205.3005)."}, "notes": ["The bands, and so the gap, were made self-consistent with spin–orbit coupling, with no atom moved.", "The crystal has an inversion, which with time reversal keeps every level twofold, so no band's spins are split.", "The remaining notes are on the crystal's structure and ground state.", "The gap in r²SCAN is typically 20 to 30% too narrow, by our tests."], "caution": "The crystal's structure or ground state is in some doubt; see the notes after the results.", "structure": {"cell": {"a": 12.861, "b": 22.63, "c": 6.411, "beta": 108.52}, "sites": [["Mg", "4e", 0, 0.044, 0.25], ["Mg", "4e", 0, 0.2188, 0.25], ["Mg", "4e", 0, 0.8699, 0.25], ["Ga", "8f", 0.1859, 0.2996, 0.8546], ["Ga", "8f", 0.2107, 0.3748, 0.3838], ["Ga", "8f", 0.215, 0.4597, 0.8849], ["S", "8f", 0.1061, 0.0442, 0.9802], ["S", "8f", 0.1078, 0.1325, 0.4803], ["S", "8f", 0.117, 0.3025, 0.4894], ["S", "8f", 0.1281, 0.217, 0.9959], ["S", "8f", 0.13, 0.3821, 0.0029], ["S", "8f", 0.1384, 0.4594, 0.5022]], "relaxed_in": "r²SCAN", "starting_structure": "a calculated one from the Materials Project"}, "values": {"r²SCAN_gap_without_the_coupling_eV": 2.65, "r²SCAN_gap_with_the_coupling_eV": 2.65, "valence_top_at": "Γ", "conduction_bottom_at": "Γ", "valence_spin_splitting_meV": 0, "valence_spin_splitting_coefficient_α_eV_Å": 0, "conduction_spin_splitting_meV": 0, "conduction_spin_splitting_coefficient_α_eV_Å": 0}, "ground_state": {"method": "r²SCAN", "program": "our DFT code", "energy_above_hull_meV_per_atom": 0, "magnetic_order": "none"}, "notes_on_the_results": {"notes": ["Without the coupling, neither edge is a threefold level that lies clear of the other bands, so no split-off energy is given.", "The remaining notes are on the crystal's structure and ground state.", "Only estimates put some other structures of this formula higher, so one may still be lower. They rest partly on a stored DFT result in ABINIT's r²SCAN, shifted by a fit to the scale of our DFT code's r²SCAN, and partly on a structure that a learned potential relaxed, and DFT didn't."]}, "run_times": {"this_property": ["Our DFT code, r²SCAN+SOC single point with band energies (42 atoms, 12 k-points, with a search for the band edges over many further k-points): 61 s on 16 vCPUs (AMD EPYC)."]}}